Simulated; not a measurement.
{"formula": "Ca8RhSn2", "space_group": "C2/m", "property": "optical response and colour of a metal", "method": {"name": "r²SCAN", "program": "dft", "known_error": "In our tests on 21 metals, its reflectance near 633 nm missed the measured one by 4 percentage points in the median, but by 19 to 28 in copper, TiN and AuAl₂, and in an earlier test by 38 in VN."}, "notes": ["The spectrum is that of independent particles, without local fields or spin–orbit coupling. The free electrons' damping isn't calculated, but taken as 0.1 eV. The transitions between bands are smeared by 0.1 eV, and their lifetimes, which would smooth peaks and dips, are left out.", "A reflectance is a flat surface's at normal incidence, and the colour is that of its mirror reflection in daylight. They and ε are means over polarisations. The film is free-standing and has that mean ε, and the sunlight is AM1.5G. The sphere is far smaller than the wavelength, and a value for a range is a mean over photon energy.", "The lowest plasmon is taken as the first energy at which ε₁ rises through zero with an ε₂ under 2, or under 5 if that zero is sharp. The strongest peak of energy loss can lie far higher. Over 8 eV ε₁ often grazes zero, so the plasmon can be many eV wide, and another zero could have counted. Its energy hasn't been tested against measurement."], "structure": {"cell": {"a": 18.733, "b": 5.336, "c": 7.165, "beta": 109.32}, "sites": [["Ca", "4i", 0.0956, 0, 0.4139], ["Ca", "4i", 0.1457, 0, 0.9384], ["Ca", "4i", 0.296, 0, 0.7239], ["Ca", "4i", 0.4802, 0, 0.2059], ["Rh", "2a", 0, 0, 0], ["Sn", "4i", 0.3169, 0, 0.2957]], "relaxed_in": "r²SCAN", "starting_structure": "a calculated one from the Alexandria database"}, "values": {"unscreened_plasma_energy_of_free_electrons_eV": 1.77, "least_unscreened_plasma_energy_over_polarisations_eV": 1.21, "polarisation_of_plasmon_and_onset": "in the direction in which the crystal conducts best", "lowest_plasmon_eV": 10.56, "interband_onset_eV": null, "reflectance_percent": {"450 nm": 50, "550 nm": 49, "633 nm": 49, "650 nm": 49}, "permittivity_at_633_nm": {"ε1": 1.4, "ε2": 17}, "interband_ε2": {"0.5 eV": 21, "0.75 eV": 24, "1 eV": 21, "1.25 eV": 19, "1.5 eV": 17, "2 eV": 16, "3 eV": 8.9, "5 eV": 3.9}, "colour_CIELAB": {"L*": 75, "a*": 0, "b*": -1, "C*": 1}, "sunlight_absorbed_by_an_opaque_piece_percent": 51, "daylight_through_a_10_nm_film_percent": 30, "width_of_hyperbolic_range_eV": 0.01, "absorption_of_a_small_sphere_in_water_um2_per_um3": {"400 to 700 nm": 21, "700 to 1350 nm": 6.1}, "mean_interband_ε2_from_800_to_2500_nm": 20}, "ground_state": {"method": "r²SCAN", "program": "dft", "energy_above_hull_meV_per_atom": 53, "magnetic_order": "none"}, "notes_on_the_results": {"notes": ["The free electrons' plasma energy is 1.77 eV (2.2 along b, 1.8 at 6° from c and 1.2 nearly perpendicular to the bc plane). The plasmon is given for light polarised in the direction in which the crystal conducts best. That polarisation's ε₁ first rises through zero at 0.48 eV, but with an ε₂ of 15 that is too damped to count as a plasmon. The lowest zero that is sharp, or has little loss, is the plasmon at 10.56 eV.", "For light polarised in the direction in which the crystal conducts best, the ε₂ of the transitions between bands is already over 1 at 0.3 eV, the lowest energy that is looked at, so no onset is given. A clear window, in which it stays under 1 just above the plasmon, is looked for only where the plasmon lies under 5 eV.", "At 633 nm, by axis, ε is −0.17 + 18i nearly perpendicular to the bc plane, 1.6 + 16i along b and 2.9 + 16i at 8° from c. Depending on the polarisation, the reflectance runs from 48 to 52%, a contrast of 5 points by the unrounded values.", "The absorption of a small sphere of it in water has no strong, clear peak between 0.5 and 5 eV, but rises to 101 μm² per μm³ by 5 eV. The sphere's plasmon needs ε₁ near −3.5 and a small ε₂.", "From 1.96 eV to 2.52 eV, ε₁ is negative for one polarisation and positive for another, and that is the widest of several such stretches. But to count as hyperbolic it has to be larger in size than ε₂ in both, and no such range is 0.05 eV wide. Within that stretch it comes nearest at 2.20 eV, where ε is −1.7 + 16i at 8° from a and 1.6 + 14i along b."]}, "run_times": {"this_property": ["r²SCAN single point with independent-particle optics (11 atoms, 200 k-points, 100-point k-mesh for the optics, 199 bands, k·p interpolation between the k-points): 61 s on 16 vCPUs (AMD EPYC)."]}}